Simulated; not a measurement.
{"formula": "ScNi2P2", "space_group": "I4/mmm", "property": "electric field gradients and quadrupole couplings", "method": {"name": "r²SCAN", "program": "our DFT code", "known_error": "In our tests on 74 crystals, 83 quadrupole couplings of various elements lay typically 10% from the measured ones, and within 25% four times in five, though small ones can be far off."}, "notes": ["The gradients are for atoms at rest. Vzz is the tensor's principal value of largest size. A coupling is the size of eQVzz/h, for the isotope's tabulated quadrupole moment Q (Stone, IAEA, INDC(NDS)-0833, 2021).", "The gradient at Ni is less sure than the known error says. In our repeats of gradients over 0.3 × 10²¹ V/m² that passed our other checks, our DFT code's and VASP's sizes differed by over a quarter at 17 of 48 sites of Ni and 12 of 44 of Ir, against 4% of all others."], "caution": "Some of these results are doubtful; see the notes after them.", "values": {"sites": {"Sc": {"Vzz_1e21_V_per_m2": -0.83, "asymmetry": 0.0, "Vzz_axis": "along c", "isotope": "45Sc", "quadrupole_coupling_size_MHz": 4.44, "highest_NQR_line_MHz": 0.951}, "Ni": {"Vzz_1e21_V_per_m2": 1.09, "asymmetry": 0.0, "isotope": "61Ni", "quadrupole_coupling_size_MHz": 4.28, "highest_NQR_line_MHz": 2.14}, "P": {"Vzz_1e21_V_per_m2": 4.93, "asymmetry": 0.0}}}, "structure": {"cell": {"a": 3.738, "c": 9.235}, "sites": [["Sc", "2a", 0, 0, 0], ["Ni", "4d", 0, 0.5, 0.25], ["P", "4e", 0, 0, 0.3807]], "relaxed_in": "r²SCAN", "starting_structure": "a calculated one from the Open Quantum Materials Database"}, "ground_state": {"method": "r²SCAN", "program": "our DFT code", "energy_above_hull_meV_per_atom": 6, "magnetic_order": "none"}, "notes_on_the_results": {"notes": ["At Ni and P, a coarser mesh of k-points may change the gradient by up to a quarter, or by 0.04 × 10²¹ V/m² where it is small."]}, "run_times": {"this_property": ["Our DFT code, r²SCAN single point with electric field gradients, 2 runs (5 atoms): 14 s (3,087 k-points) and 28 s (6,561 k-points) on 4 vCPUs (AMD EPYC)."]}}